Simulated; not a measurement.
{"material": "amorphous SiO₂/largely crystalline HfO₂ with an oxide layer of Ta", "family": "dipole layers between amorphous silica and largely crystalline hafnia", "design": {"dopant": "Ta", "codopant": null, "share": 50}, "added_cations_1e14_per_cm2": {"Ta": 7.26}, "method": "Learned potentials made this structure. NEP89 quenched the two films, and PET-MAD relaxed them, and then, with every mass set to 25 u, melted the middle of the stack at 5000 K, held it at 3200 K for 4.5 ps, cooled it to 1400 K in 9 ps and then to 100 K, and relaxed it. r²SCAN at 500 eV (PAW, Γ point, dipole correction) then relaxed it for up to 12 steps, towards 0.12 eV/Å. Atoms tagged 0 stayed where the potentials put them, and those tagged 2 moved as one body. The undoped stacks' and crystalline oxides' values were calculated beforehand in the DFT code, with the same PAW files. A threshold shift is the vacuum step of a blank, which is the same stack with a layer of HfO₂, less this stack's.", "check_against_measurements": "This method missed its check: for six elements, differences between mean shifts were 0.32 V off, where 0.25 was allowed and predicting no change gives 0.44. That supports a large change's direction, and not its size. The other quantities are unchecked.", "limits": "There is no silicon channel, gate metal or fixed charge, and the layer was put at the interface by hand. The potentials have no explicit long-range electrostatics. PET-MAD's energies favour large dipoles more than r²SCAN's do, so it probably exaggerates differences between layers. The slab's free faces can set its gap. The melt's height is fixed by an assumed volume for each oxide, which the added thickness mostly repeats.", "note": "This is one small glass. Its step scatters from glass to glass by 0.6 to 1.2 V, depending on the layer, so only the mean of many is a prediction. A state's shares are as the DFT code divides it among the atoms, and another division would give other shares.", "zero_of_the_shifts": "The blank only adds HfO₂ to HfO₂, which should shift nothing, yet its vacuum step lies 0.26 ± 0.05 V from that of the stack with no layer, for an unknown cause. So the zero of these shifts is unsure by about that much, and those from the blank were mostly more negative than the measured ones. This layer's mean shift is negative from the blank and positive from the stack with no layer, so the calculation doesn't show which way it moves a threshold.", "threshold_shift_of_all_cells_V": {"mean": -0.119, "standard_error": 0.067, "cells": 127, "mean_from_the_stack_with_no_layer": 0.142}, "r2SCAN": {"vacuum_step_hafnia_less_silica_eV": -1.839, "slab_gap_eV": 4.025, "highest_filled_state_shares": {"Si": 0.0, "O": 0.95, "Hf": 0.02, "Ta": 0.03}, "lowest_empty_state_shares": {"Si": 0.0, "O": 0.35, "Hf": 0.03, "Ta": 0.62}, "threshold_shift_V": 0.299, "largest_force_left_eV_per_angstrom": 0.137, "dopants": {"Ta": {"effective_coordination_number": 4.69, "oxygen_bond_angstrom": 1.913, "share_of_its_oxygens_on_Si": 0.07, "share_of_its_oxygens_on_Hf": 0.64}}, "Si_O_Si_bridges": 44, "oxygens_on_one_Si": 8, "O_O_bonds": 0}, "structure_from_the_learned_potentials": {"cell_angstrom": [10.5, 10.5, 30.0], "elements": "Si O Si O O O O Si Si Si O Si Si O O O O O Si O O O Si Si O O Si O O Si Si O Si O O O O O Si O O Si O O O O O Si Si O O O O Si Si O O O O O O Si Si O O O O Si O Si O O O Hf Hf O Hf Hf O Hf Hf O O O O O O O O O Hf Hf Hf O O O O O O O Hf Hf Hf Hf O O O O Hf O O O Hf O O Hf O O O O O Hf O O O O O Hf O O O O Hf O Hf Hf Hf Hf O O O O O Hf O O Ta O O Ta Ta Ta O O Ta O O O O O O Ta O O O O O O O Ta Ta O", "tags": "1111100100001101100111010101011000010011100001010010110000011100101110112221112112112111112221111212111212121111121222121121221211121111121112211111111111111111111111111111", "positions_angstrom": [[6.033, 6.136, 9.511], [8.896, 0.529, 12.522], [1.903, 4.161, 10.617], [3.492, 0.476, 11.984], [7.282, 0.411, 9.925], [4.228, 0.771, 6.038], [3.615, 0.023, 8.392], [0.52, 6.616, 10.103], [8.544, 1.323, 6.153], [1.654, 8.799, 6.658], [7.317, 7.693, 6.135], [6.32, 3.353, 6.19], [5.971, 6.719, 12.601], [7.723, 3.482, 9.631], [10.498, 6.438, 8.579], [6.447, 6.407, 11.053], [9.963, 7.508, 10.937], [3.289, 8.769, 6.489], [4.272, 9.977, 7.007], [5.394, 8.208, 12.8], [0.862, 0.797, 12.207], [9.932, 6.654, 13.546], [1.027, 1.058, 5.869], [6.168, 3.186, 9.196], [3.034, 5.487, 8.055], [5.428, 2.087, 10.188], [7.544, 6.204, 6.777], [2.036, 7.233, 9.913], [8.376, 9.32, 8.018], [6.491, 1.221, 11.097], [8.382, 3.322, 11.117], [3.107, 3.1, 7.164], [0.102, 6.146, 6.999], [7.594, 2.522, 5.605], [7.888, 10.376, 5.738], [9.753, 2.468, 10.971], [9.104, 5.886, 6.47], [1.35, 9.315, 8.199], [2.218, 1.315, 11.501], [9.78, 0.071, 9.997], [0.688, 5.21, 10.933], [2.081, 4.222, 7.699], [1.308, 1.248, 7.474], [0.946, 4.78, 6.692], [2.177, 1.953, 5.091], [2.244, 2.941, 11.626], [8.712, 1.345, 7.798], [7.736, 10.098, 13.124], [7.343, 9.203, 6.738], [6.665, 4.953, 6.197], [7.272, 2.399, 11.879], [1.139, 9.95, 5.611], [6.283, 0.129, 12.357], [3.27, 6.26, 9.464], [8.544, 0.18, 8.922], [5.803, 9.532, 7.13], [6.145, 2.661, 7.668], [0.892, 7.412, 6.349], [7.179, 6.339, 8.356], [8.632, 4.605, 11.994], [1.526, 3.654, 9.114], [9.972, 0.92, 11.397], [2.012, 0.276, 8.586], [4.918, 3.121, 5.353], [3.243, 5.088, 10.607], [10.025, 1.533, 5.509], [1.879, 0.981, 9.973], [9.662, 7.888, 12.487], [5.478, 4.624, 9.298], [3.613, 2.255, 5.864], [4.679, 7.045, 9.32], [2.826, 8.447, 13.84], [2.034, 9.664, 23.06], [9.04, 7.993, 24.191], [0.301, 5.556, 22.582], [0.318, 6.234, 20.602], [8.997, 2.59, 21.899], [7.194, 0.494, 19.765], [9.05, 4.567, 23.088], [8.972, 10.107, 16.393], [5.438, 7.792, 20.43], [7.291, 6.748, 24.318], [2.158, 1.704, 20.058], [7.248, 1.088, 21.798], [5.539, 1.6, 23.765], [2.172, 4.889, 19.112], [7.2, 6.358, 20.676], [6.081, 7.198, 18.53], [2.134, 9.762, 19.125], [3.816, 1.144, 21.818], [3.782, 0.265, 23.598], [7.283, 0.264, 23.609], [5.538, 8.001, 24.184], [2.874, 7.49, 18.394], [5.518, 1.65, 19.977], [8.036, 8.368, 16.933], [0.306, 1.122, 21.761], [3.793, 9.187, 24.901], [5.345, 4.768, 19.062], [9.041, 1.597, 23.781], [0.376, 0.714, 19.542], [8.62, 5.062, 13.909], [3.779, 0.472, 19.864], [3.801, 5.559, 22.581], [3.848, 6.491, 20.629], [2.04, 1.601, 23.763], [9.077, 1.762, 16.223], [2.03, 7.094, 22.384], [7.299, 5.31, 18.859], [3.79, 3.66, 21.547], [8.962, 1.409, 20.025], [3.753, 9.052, 20.89], [2.079, 2.62, 21.969], [5.551, 4.573, 23.078], [8.738, 4.316, 19.766], [0.28, 0.263, 23.608], [5.531, 7.093, 22.378], [3.791, 6.746, 24.321], [9.028, 6.751, 18.624], [0.286, 9.183, 24.909], [3.633, 3.371, 17.448], [6.224, 8.901, 17.484], [7.28, 9.186, 24.909], [1.756, 9.105, 16.008], [2.05, 4.571, 23.079], [0.291, 6.742, 24.328], [7.251, 3.589, 21.644], [7.306, 5.557, 22.58], [0.328, 3.63, 21.365], [5.38, 9.633, 19.179], [7.309, 3.764, 17.47], [5.54, 9.666, 23.049], [4.188, 9.715, 13.319], [0.23, 8.916, 20.462], [0.181, 4.435, 19.329], [9.156, 7.748, 20.443], [5.511, 2.655, 21.986], [2.037, 7.996, 24.189], [9.904, 8.533, 15.483], [2.009, 5.999, 14.055], [7.595, 9.054, 20.31], [9.044, 7.09, 22.383], [9.034, 9.66, 23.063], [2.156, 7.91, 20.358], [7.303, 0.249, 17.652], [3.574, 3.418, 14.709], [0.043, 3.066, 16.436], [0.817, 6.696, 16.149], [0.278, 2.532, 18.458], [9.539, 6.934, 16.717], [7.225, 2.535, 16.139], [3.744, 5.048, 18.153], [10.168, 10.268, 17.931], [10.316, 4.762, 17.365], [2.938, 9.136, 17.354], [3.513, 0.573, 17.594], [8.383, 5.86, 15.889], [0.381, 8.802, 13.048], [4.745, 5.705, 13.129], [7.344, 3.527, 14.646], [1.604, 2.144, 16.01], [3.607, 5.253, 14.528], [7.603, 10.322, 14.713], [3.975, 5.786, 16.306], [8.208, 8.617, 12.612], [5.504, 1.9, 16.163], [7.136, 6.324, 13.6], [3.769, 0.508, 14.802], [10.122, 3.887, 14.846], [1.154, 7.804, 14.516], [3.558, 1.878, 16.044], [4.569, 8.776, 16.439]]}, "structure_after_r2SCAN": {"cell_angstrom": [10.5, 10.5, 30.0], "elements": "Si O Si O O O O Si Si Si O Si Si O O O O O Si O O O Si Si O O Si O O Si Si O Si O O O O O Si O O Si O O O O O Si Si O O O O Si Si O O O O O O Si Si O O O O Si O Si O O O Hf Hf O Hf Hf O Hf Hf O O O O O O O O O Hf Hf Hf O O O O O O O Hf Hf Hf Hf O O O O Hf O O O Hf O O Hf O O O O O Hf O O O O O Hf O O O O Hf O Hf Hf Hf Hf O O O O O Hf O O Ta O O Ta Ta Ta O O Ta O O O O O O Ta O O O O O O O Ta Ta O", "tags": "1111100100001101100111010101011000010011100001010010110000011100101110112221112112112111112221111212111212121111121222121121221211121111121112211111111111111111111111111111", "positions_angstrom": [[6.055, 6.178, 9.523], [8.934, 0.53, 12.543], [1.892, 4.142, 10.609], [3.543, 0.496, 11.878], [7.254, 0.399, 9.879], [4.228, 0.771, 6.038], [3.615, 0.023, 8.392], [0.492, 6.578, 10.106], [8.544, 1.323, 6.153], [1.654, 8.799, 6.658], [7.317, 7.693, 6.135], [6.32, 3.353, 6.19], [6.099, 6.788, 12.558], [7.762, 3.469, 9.581], [10.498, 6.438, 8.579], [6.584, 6.533, 11.01], [9.833, 7.367, 10.912], [3.289, 8.769, 6.489], [4.272, 9.977, 7.007], [5.613, 8.288, 12.847], [0.892, 0.78, 12.22], [9.865, 6.618, 13.604], [1.027, 1.058, 5.869], [6.189, 3.215, 9.183], [3.034, 5.487, 8.055], [5.438, 2.125, 10.171], [7.544, 6.204, 6.777], [2.009, 7.21, 9.943], [8.376, 9.32, 8.018], [6.503, 1.246, 11.036], [8.425, 3.316, 11.059], [3.107, 3.1, 7.164], [0.102, 6.146, 6.999], [7.594, 2.522, 5.605], [7.888, 10.376, 5.738], [9.797, 2.464, 10.964], [9.104, 5.886, 6.47], [1.35, 9.315, 8.199], [2.23, 1.31, 11.479], [9.758, 0.058, 10.016], [0.676, 5.176, 10.937], [2.081, 4.222, 7.699], [1.308, 1.248, 7.474], [0.946, 4.78, 6.692], [2.177, 1.953, 5.091], [2.24, 2.93, 11.618], [8.712, 1.345, 7.798], [7.739, 10.11, 13.082], [7.343, 9.203, 6.738], [6.665, 4.953, 6.197], [7.326, 2.386, 11.819], [1.139, 9.95, 5.611], [6.314, 0.156, 12.291], [3.256, 6.254, 9.476], [8.544, 0.18, 8.922], [5.803, 9.532, 7.13], [6.145, 2.661, 7.668], [0.892, 7.412, 6.349], [7.179, 6.339, 8.356], [8.619, 4.614, 11.935], [1.521, 3.645, 9.105], [10.002, 0.913, 11.402], [2.012, 0.276, 8.586], [4.918, 3.121, 5.353], [3.23, 5.064, 10.596], [10.025, 1.533, 5.509], [1.831, 0.979, 9.966], [9.65, 7.796, 12.462], [5.517, 4.654, 9.36], [3.613, 2.255, 5.864], [4.667, 7.044, 9.369], [2.997, 8.454, 13.611], [2.331, 9.617, 22.661], [9.337, 7.946, 23.792], [0.598, 5.509, 22.183], [0.578, 6.209, 20.239], [9.28, 2.561, 21.541], [7.484, 0.481, 19.407], [9.346, 4.52, 22.689], [9.286, 10.112, 16.14], [5.804, 7.756, 20.004], [7.587, 6.701, 23.919], [2.447, 1.681, 19.699], [7.525, 1.068, 21.424], [5.835, 1.554, 23.366], [2.451, 4.973, 18.907], [7.485, 6.338, 20.221], [6.318, 7.226, 18.064], [2.366, 9.715, 18.812], [4.101, 1.12, 21.44], [4.078, 0.218, 23.198], [7.579, 0.218, 23.21], [5.834, 7.954, 23.785], [3.155, 7.485, 18.015], [5.798, 1.604, 19.624], [8.232, 8.374, 16.527], [0.597, 1.073, 21.381], [4.089, 9.14, 24.502], [5.708, 4.744, 18.494], [9.337, 1.55, 23.382], [0.655, 0.691, 19.248], [8.587, 4.933, 13.864], [4.062, 0.423, 19.508], [4.098, 5.513, 22.182], [4.22, 6.406, 20.151], [2.336, 1.554, 23.364], [9.402, 1.632, 15.816], [2.326, 7.047, 21.985], [7.655, 5.269, 18.249], [4.094, 3.627, 21.161], [9.234, 1.414, 19.692], [4.055, 8.992, 20.506], [2.387, 2.589, 21.592], [5.848, 4.526, 22.679], [9.062, 4.443, 19.34], [0.576, 0.216, 23.209], [5.828, 7.046, 21.979], [4.087, 6.699, 23.922], [9.395, 6.882, 18.222], [0.583, 9.136, 24.51], [3.684, 3.556, 17.141], [6.42, 8.938, 17.025], [7.577, 9.139, 24.51], [1.914, 9.219, 15.723], [2.346, 4.524, 22.68], [0.588, 6.695, 23.928], [7.553, 3.561, 21.234], [7.602, 5.51, 22.181], [0.61, 3.576, 20.999], [5.656, 9.63, 18.755], [7.79, 3.392, 17.29], [5.836, 9.619, 22.65], [4.342, 9.791, 13.204], [0.532, 8.874, 20.198], [0.504, 4.375, 18.963], [9.448, 7.733, 20.08], [5.815, 2.614, 21.596], [2.333, 7.949, 23.79], [10.118, 8.601, 15.154], [2.078, 5.998, 13.818], [7.848, 9.044, 19.96], [9.34, 7.043, 21.984], [9.331, 9.613, 22.664], [2.433, 7.871, 19.984], [7.56, 0.309, 17.288], [3.797, 3.458, 14.434], [0.235, 3.028, 16.108], [1.003, 6.799, 15.965], [0.527, 2.45, 18.114], [9.67, 6.962, 16.346], [7.426, 2.216, 15.96], [4.001, 5.237, 17.906], [10.32, 10.126, 17.756], [10.686, 4.716, 17.03], [3.153, 9.185, 17.01], [3.667, 0.601, 17.322], [8.366, 5.658, 16.04], [0.512, 8.633, 12.766], [4.81, 5.799, 12.876], [7.488, 3.316, 14.509], [1.784, 2.148, 15.64], [3.718, 5.293, 14.277], [7.544, 10.395, 14.668], [4.142, 5.883, 16.004], [8.262, 8.626, 12.65], [5.623, 2.01, 16.172], [7.156, 6.282, 13.635], [4.024, 0.622, 14.62], [10.24, 3.893, 14.562], [1.356, 7.817, 14.28], [3.732, 2.031, 15.84], [4.742, 8.833, 16.018]]}, "run_times": ["melt and quench of 2 cells with the learned potential PET-MAD, 64 runs (172 atoms): 2,169 to 5,211 s each on 4 vCPUs (AMD EPYC, Intel Xeon).", "r²SCAN relaxation, 128 runs (172 atoms): 123 to 933 s each on 16 vCPUs (AMD EPYC, Intel Xeon).", "HSE06 single point, 4 runs (172 atoms): 501 to 856 s each on 16 vCPUs (AMD EPYC, Intel Xeon)."]}